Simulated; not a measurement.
{"formula": "TlCaTiBr6", "space_group": "C2/c", "property": "orbital make-up of the electronic states", "method": {"name": "r²SCAN+U+rVV10 (U = 1.4 eV on Ti), with Löwdin's projections of the states", "program": "our DFT code", "known_error": "In our tests on eleven compounds of Cr to Ni, VASP's U, which acts on other orbitals than our DFT code's, gave the d states 1 to 9 points more of the valence edge, in one made the lowest empty state another band's, and moved the d states' centre up by up to 0.4 eV and the anion's p down by up to 0.6 in the five where those were compared, while another choice of orbitals often changes a share by 10 to 60% of itself."}, "notes": ["Our DFT code projects the states on free atoms' orbitals, made orthogonal by Löwdin's method, and our own script averages over energy, so counts and shares are approximate.", "A shell's centre is the mean energy of the middle 80% of its filled states, over all its element's atoms, and its marks are the means around their 10% and 90% points. Its count includes its share of the bonds, so a formally empty shell has one too.", "Energies are from the valence-band top, and states are counted down to −17 eV. A shell may have gaps between its marks, so its centre is a mean and needn't be a level. Weight in a distant band can pull a mark far out, and the centre too.", "The U lowers the filled states of the shell that it acts on and raises the empty ones, so these figures depend on its size.", "The shares of the highest filled and the lowest empty state are means over any states that are degenerate with them. Those within 0.3 eV can differ, since a flatter band nearby can outweigh that state.", "The rest of the states lies in shells that aren't named, such as most elements' outer s, or in no orbital, as between the atoms. Most metals' empty p shells aren't projected on, so their neighbours' counts and shares take in part of that weight.", "The empty d shell of Ca is projected on for the shares, and not for the counts.", "The d shell of Ca is wide enough to take in part of the neighbours' states, so its weight in the filled states can be too high.", "These states are calculated without spin–orbit coupling, which would split Br 4p and Tl 6p.", "The remaining notes are on the crystal's structure and ground state.", "In our tests on five chlorides and bromides, the gap in r²SCAN with a U was up to 1.5 eV too narrow.", "r²SCAN+U+rVV10 can choose the wrong magnetic order, or give one to a crystal that really has none.", "A U can give moments to a compound with one d electron that really has none, as it does the metal SrVO₃, and VO₂, whose ions really pair.", "With a U, an order of the d orbitals can distort a crystal far more than it really does."], "caution": "The crystal's structure or ground state is in some doubt; see the notes after the results.", "values": {"filled_shells": {"Tl 6s": {"electrons_per_atom": 2.0, "centre_eV": -3.81, "lower_mark_eV": -5.1, "upper_mark_eV": -0.9}, "Tl 6p": {"electrons_per_atom": 0.8, "centre_eV": null, "lower_mark_eV": null, "upper_mark_eV": -1.8}, "Ti 3d": {"electrons_per_atom": 2.4, "centre_eV": -2.13, "lower_mark_eV": null, "upper_mark_eV": -0.1}, "Br 4p": {"electrons_per_atom": 5.5, "centre_eV": -2.41, "lower_mark_eV": -3.7, "upper_mark_eV": -1.3}}, "shares_within_0.3_eV_of_the_valence_band_top_percent": {"Ti 3d": 69, "Br 4p": 27, "Tl 6s": 2, "Tl 6p": 1, "Ca 3d": 1, "the rest": 1}, "shares_within_0.3_eV_of_the_conduction_band_bottom_percent": {"Ti 3d": 86, "Br 4p": 10, "Tl 6p": 1, "Ca 3d": 1, "the rest": 2}, "shares_of_the_highest_filled_state_percent": {"Ti 3d": 61, "Br 4p": 31, "Tl 6s": 6, "Ca 3d": 1, "the rest": 1}, "shares_of_the_lowest_empty_state_percent": {"Ti 3d": 85, "Br 4p": 7, "Tl 6p": 4, "Ca 3d": 1, "the rest": 3}, "other_spins_edge_below_the_valence_band_top_eV": 0.43, "other_spins_edge_above_the_conduction_band_bottom_eV": 0.65, "top_and_bottom_have_opposite_spins": false}, "structure": {"cell": {"a": 7.184, "b": 12.33, "c": 13.624, "beta": 90.44}, "sites": [["Tl", "4a", 0, 0, 0], ["Ca", "4e", 0, 0.3326, 0.25], ["Ti", "4e", 0, 0.6683, 0.25], ["Br", "8f", 0.1294, 0.4857, 0.8633], ["Br", "8f", 0.1657, 0.1935, 0.8638], ["Br", "8f", 0.2064, 0.1774, 0.363]], "relaxed_in": "r²SCAN+U+rVV10 (U = 1.4 eV on Ti)", "starting_structure": "a calculated one from the Alexandria database"}, "ground_state": {"method": "r²SCAN+U+rVV10", "program": "our DFT code", "energy_above_hull_meV_per_atom": 40, "magnetic_order": "ferromagnetic", "kind_of_order_is_decided_in_this_method": false}, "notes_on_the_results": {"notes": ["Part of Tl 6p lies far down, among the s bands, which pull its lower mark down to −14.7 eV, and can pull its centre too, which comes out at −5.17 eV, so neither is given as a value.", "Part of Ti 3d lies far down, among the s bands, which pull its lower mark down to −5.4 eV, so that isn't given as a value.", "The remaining notes are on the crystal's structure and ground state.", "The crystal's relaxation began in space group P-31c with 18 atoms in the primitive cell, and didn't keep that symmetry.", "The magnetic order is undecided, since the lowest states are too close to rank with confidence. The spins lie 7.1 Å or more apart and hardly couple, so they would be paramagnetic at all but the lowest temperatures.", "The gap depends on the order: in r²SCAN+U+rVV10 and on the same k-points, another state, with opposed spins and no net moment, has a gap that is 0.11 eV wider.", "The electrons with a U may settle in several states, and this is the lowest that a search found in this cell."]}, "run_times": {"this_property": ["Our DFT code, r²SCAN+U+rVV10 single point with density of states, 2 runs (18 atoms, 48 k-points, 324-point k-mesh for the density of states, spin-polarised): 2.2 to 3.9 min each on 16 vCPUs (Intel Xeon).", "Of these, the runs added for the analysis of the shells (methods run: r²SCAN+U+rVV10) used 35 vCPU-minutes.", "Of these, the runs added for the analysis of the band edges (methods run: r²SCAN+U+rVV10) used 62 vCPU-minutes.", "A calculation may also rest on runs that weren't added for it."]}}